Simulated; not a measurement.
{"formula": "IrAuSn4", "space_group": "P4/mmm", "property": "optical response and colour of a metal", "method": {"name": "r²SCAN", "program": "dft", "known_error": "In our tests on 21 metals, its reflectance near 633 nm missed the measured one by 4 percentage points in the median, but by 19 to 28 in copper, TiN and AuAl₂, and in an earlier test by 38 in VN."}, "notes": ["The spectrum is that of independent particles, without local fields or spin–orbit coupling. The free electrons' damping isn't calculated, but taken as 0.1 eV. The transitions between bands are smeared by 0.1 eV, and their lifetimes, which would smooth peaks and dips, are left out.", "A reflectance is a flat surface's at normal incidence, and the colour is that of its mirror reflection in daylight. They and ε are means over polarisations. The film is free-standing and has that mean ε, and the sunlight is AM1.5G. The sphere is far smaller than the wavelength, and a value for a range is a mean over photon energy. The dip is the lowest clear local minimum from 390 to 750 nm, and its place is only rough.", "The lowest plasmon is taken as the first energy at which ε₁ rises through zero with an ε₂ under 2, or under 5 if that zero is sharp. The strongest peak of energy loss can lie far higher. Over 8 eV ε₁ often grazes zero, so the plasmon can be many eV wide, and another zero could have counted. Its energy hasn't been tested against measurement.", "The remaining notes are on the crystal's structure and ground state.", "r²SCAN puts grey tin, the reference for Sn, about 0.1 eV per atom too far below white tin, the metal (against the real difference in Mehl et al., arXiv:2010.07168). So a metal's formation energy can be about 0.1 eV too high for each Sn atom, as our fit to measured intermetallics also finds, with a wide scatter. That changes its energy above the hull only where elemental Sn is a competing phase."], "structure": {"cell": {"a": 4.603, "c": 6.552}, "sites": [["Ir", "1a", 0, 0, 0], ["Au", "1d", 0.5, 0.5, 0.5], ["Sn", "4i", 0, 0.5, 0.2382]], "relaxed_in": "r²SCAN", "starting_structure": "a calculated one from the Alexandria database"}, "values": {"unscreened_plasma_energy_of_free_electrons_eV": 5.14, "least_unscreened_plasma_energy_over_polarisations_eV": 4.86, "polarisation_of_plasmon_and_onset": "along c", "lowest_plasmon_eV": 14.38, "interband_onset_eV": null, "reflectance_percent": {"450 nm": 50, "550 nm": 59, "633 nm": 59, "650 nm": 59}, "permittivity_at_633_nm": {"ε1": -2.3, "ε2": 25}, "dip_in_reflectance": {"wavelength_nm": 440, "reflectance_percent": 49}, "interband_ε2": {"0.5 eV": 45, "0.75 eV": 42, "1 eV": 32, "1.25 eV": 32, "1.5 eV": 26, "2 eV": 24, "3 eV": 16, "5 eV": 9.2}, "plasmonic_quality_−ε1/ε2_at_633_nm": 0.09, "colour_CIELAB": {"L*": 81, "a*": -3, "b*": 7, "C*": 8}, "sunlight_absorbed_by_an_opaque_piece_percent": 39, "daylight_through_a_10_nm_film_percent": 20, "width_of_hyperbolic_range_eV": 0.0, "absorption_of_a_small_sphere_in_water_um2_per_um3": {"400 to 700 nm": 14, "700 to 1350 nm": 5.0}, "mean_interband_ε2_from_800_to_2500_nm": 35}, "ground_state": {"method": "r²SCAN", "program": "dft", "energy_above_hull_meV_per_atom": 27, "magnetic_order": "none"}, "notes_on_the_results": {"notes": ["The free electrons' plasma energy is 5.14 eV (4.9 across c and 5.6 along c). The plasmon is given for light polarised along c, where the crystal conducts best. That polarisation's ε₁ first rises through zero at 1.51 eV, but with an ε₂ of 24 that is too damped to count as a plasmon. The lowest zero that is sharp, or has little loss, is the plasmon at 14.38 eV.", "For light polarised along c, the ε₂ of the transitions between bands is already over 1 at 0.3 eV, the lowest energy that is looked at, so no onset is given. A clear window, in which it stays under 1 just above the plasmon, is looked for only where the plasmon lies under 5 eV.", "The absorption of a small sphere of it in water has no strong, clear peak between 0.5 and 5 eV, but rises to 58 μm² per μm³ by 5 eV. The sphere's plasmon needs ε₁ near −3.5 and a small ε₂.", "From 1.51 eV to 1.94 eV, ε₁ is negative for one polarisation and positive for another, and that is the widest of several such stretches. But to count as hyperbolic it has to be larger in size than ε₂ in both, and no such range is 0.05 eV wide. Within that stretch it comes nearest at 1.65 eV, where ε is −3.5 + 24i across c and 3.4 + 24i along c."]}, "run_times": {"this_property": ["r²SCAN single point with independent-particle optics (6 atoms, 490 k-points, 45 empty bands, k·p interpolation between the k-points): 13 min on 4 vCPUs (AMD EPYC)."]}}